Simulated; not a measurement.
{"formula": "KMn(SeO4)2", "space_group": "P-1", "property": "relaxed structure and formation energy", "method": {"name": "r²SCAN", "program": "dft", "known_error": "On oxides and halides in our tests, it missed measured formation enthalpies by 0.07 eV per atom and volumes by 1% on average. Its competing phases and elements may have used any of our builds. Put on one zero, their energies agreed within 0.13 meV per atom in nine of ten, but about one magnetic run in fifty ended in another state."}, "notes": ["A learned potential took the relaxation's first steps, and DFT finished it. No distortion of lower symmetry was looked for, except any that an order of spins or orbitals brings, so the crystal may be unstable against one.", "The hull is built from a list of measured and predicted phases of these elements, in the same method. Most of those were relaxed by a learned potential and then loosely by DFT, which in a few left the potential's cell as it was.", "In our tests the cohesive energies of 22 transition metals missed by 0.4 eV per atom on average, and a compound carries its elements' errors in proportion.", "A label such as O1 counts that element's sites, in the structure's order.", "Our list of phases has no other structure of this formula, so none was compared.", "Its gap is called direct or indirect in the zone of the magnetic cell, which is twice as large as the crystal's primitive cell and folds its bands.", "r²SCAN can choose the wrong magnetic order, or give one to a crystal that really has none."], "caution": "Some of these results are doubtful; see the notes after them.", "values": {"formation_energy_eV_per_atom": -1.224, "energy_above_hull_meV_per_atom": 33, "cohesive_energy_eV_per_atom": 3.88, "band_gap_eV": 1.24, "gap_is_direct": false, "least_direct_gap_eV": 1.26, "density_g_per_cm3": 3.56, "volume_Å3_per_atom": 14.79, "magnetic_order": "antiferromagnetic", "kind_of_order_is_decided_in_this_method": true, "net_moment_μB_per_formula_unit": 0.0, "dimensions_of_bonding": 3, "is_polar": false, "nearest_neighbours_Å": {"Se–O": 1.61, "Mn–O": 1.91, "K–O": 2.79}, "neighbours": {"K": "10 O at 2.79 to 3.28 Å", "Mn": "6 O (2 at 1.91, 2 at 1.93 and 2 at 2.20 Å) [MnO₆ octahedron, uneven bonds, angles 86 to 94°]", "Se": "4 O at 1.61 to 1.68 Å [SeO₄ tetrahedron, angles 106 to 116°]", "O1": "1 Se at 1.67 Å and 1 Mn at 1.91 Å (Se–O–Mn 135°)", "O2": "1 Se at 1.68 Å, 1 Mn at 1.93 Å (Se–O–Mn 132°) and 1 K at 2.85 Å", "O3": "1 Se at 1.64 Å, 1 Mn at 2.20 Å (Se–O–Mn 133°) and 1 K at 2.86 Å", "O4": "1 Se at 1.61 Å and 3 K (1 at 2.79, 1 at 3.20 and 1 at 3.28 Å)"}, "shortest_distances_of_other_pairs_Å": {"K–Se": 3.67, "K–Mn": 3.98}, "lowest_mixture_of_other_formulas": [{"formula": "K2Se2O7", "space_group": "C2/c", "share_of_atoms": 0.458, "formation_energy_eV_per_atom": -1.212, "structure_is_from": "the Materials Project"}, {"formula": "Mn(SeO3)2", "space_group": "P2_1/c", "share_of_atoms": 0.375, "formation_energy_eV_per_atom": -1.199, "structure_is_from": "the Materials Project"}, {"formula": "MnO2", "space_group": "P4_2/mnm", "share_of_atoms": 0.125, "formation_energy_eV_per_atom": -2.008, "structure_is_from": "the Materials Project"}, {"formula": "O2", "space_group": "C2/m", "share_of_atoms": 0.042, "formation_energy_eV_per_atom": -0.028, "structure_is_from": "the Materials Project"}], "energy_above_that_mixture_meV_per_atom": 33}, "structure": {"cell": {"a": 4.838, "b": 5.012, "c": 7.95, "alpha": 83.02, "beta": 85.35, "gamma": 68.09}, "sites": [["K", "1a", 0, 0, 0], ["Mn", "1b", 0, 0, 0.5], ["Se", "2i", 0.3846, 0.3709, 0.2958], ["O", "2i", 0.2372, 0.2331, 0.4646], ["O", "2i", 0.2435, 0.7758, 0.6859], ["O", "2i", 0.2788, 0.7183, 0.311], ["O", "2i", 0.3149, 0.3054, 0.1135]], "relaxed_in": "r²SCAN", "before_relaxation": {"source": "a calculated one from the Materials Project", "space_group": "P-1", "cell": {"a": 4.941, "b": 5.117, "c": 8.15, "alpha": 83.25, "beta": 85.65, "gamma": 67.68}, "sites": [["K", "1a", 0, 0, 0], ["Mn", "1b", 0, 0, 0.5], ["Se", "2i", 0.382, 0.3702, 0.2967], ["O", "2i", 0.2371, 0.2337, 0.464], ["O", "2i", 0.2452, 0.7777, 0.6865], ["O", "2i", 0.276, 0.7172, 0.3115], ["O", "2i", 0.314, 0.3062, 0.1148]]}}, "notes_on_the_results": {"notes": ["Through its 6 O, Mn shares corners with 6 Se. Through its 4 O, Se shares corners with 3 Mn. That count leaves out K.", "The formation energy is relative to bcc K, antiferromagnetic δ-Mn (lower in r²SCAN than its usual form), trigonal Se and O₂ molecules.", "The relaxed crystal is itself among the listed phases, one from the Materials Project, and the Materials Project or the COD lists a sample in its space group.", "Without a U, the gap in r²SCAN of a compound with moments on an open d shell can be several times too narrow."]}, "run_times": {"relaxation_and_ground_state": ["r²SCAN single point, 5 runs (12 atoms, spin-polarised): from 12 s (60 k-points, light settings) to 17 s (64 k-points, light settings) on 4 vCPUs (AMD EPYC), summing to 73 s.", "r²SCAN single point, 8 runs (24 atoms, spin-polarised): from 5 s (30 k-points, light settings) to 30 s (112 k-points) on 16 vCPUs (AMD EPYC), summing to 78 s.", "r²SCAN relaxation, 2 runs (12 atoms, spin-polarised): 19 s (224 k-points, 2 steps) and 21 s (60 k-points, 10 steps) on 16 vCPUs (AMD EPYC).", "r²SCAN single point with band energies, 2 runs (24 atoms, 112 k-points, spin-polarised): 22 s (bands at 48 k-points) and 44 s (bands at 125 k-points) on 16 vCPUs (AMD EPYC).", "Together these used 54 vCPU-minutes."]}}